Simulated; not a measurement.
{"formula": "MgAl2O4", "space_group": "R3m", "property": "refractive index and optical absorption", "method": {"name": "r²SCAN by independent particles, moved to HSE06's gap, without excitons, local fields, phonons or spin–orbit coupling", "program": "dft", "known_error": "In our tests on 54 crystals with direct gaps over 1.2 eV, it missed the refractive index measured below the gap by 3% on average, while Abbe numbers were about a quarter too high, and absorption near the edge was often only half the measured."}, "notes": ["The onsets share the error of HSE06's gap. In our tests on 19 crystals other than halides to which it gave over 6 eV, HSE06 missed the measured gap, mostly an edge of absorption, by 0.65 eV on average, and was usually too narrow.", "The remaining notes are on the crystal's structure and ground state.", "The gap in r²SCAN is typically 20 to 30% too narrow, by our tests."], "values": {"refractive_index_at_long_wavelengths": 1.67, "electronic_permittivity": 2.8, "refractive_index_at_589_nm": 1.69, "birefringence_at_long_wavelengths": 0.0, "birefringence_at_589_nm": 0.0, "abbe_number": 77, "onset_of_direct_absorption_at_1_per_μm_eV": 6.65, "onset_above_band_gap_eV": 0.29, "onset_of_direct_absorption_at_10_per_μm_eV": 7.61, "direct_absorption_at_589_nm_per_μm": 0, "efficiency_of_an_ideal_solar_cell_0.5_μm_thick_by_direct_absorption_percent": 0.0}, "measured": ["Measured on MgAl2O4 (Fd-3m): electronic permittivity 3 (from n squared).", "Measured on MgAl2O4 (Fd-3m): electronic permittivity 2.77 (300 K, infrared reflectance).", "Measured on MgAl2O4 (Fd-3m): electronic permittivity 2.96 (square of refractive index).", "Measured on MgAl2O4 (spinel, Fd-3m): refractive index 1.718 (at 589 nm, red gem spinel).", "Measured on MgAl2O4 (cubic spinel, Fd-3m): refractive index 1.72 (ceramic).", "Measured on MgAl2O4 (Fd-3m): refractive index 1.72 (mean index)."], "structure": {"cell": {"a": 5.701, "c": 56.127}, "sites": [["Mg", "3a", 0, 0, 0], ["Mg", "3a", 0, 0, 0.0605], ["Mg", "3a", 0, 0, 0.1549], ["Mg", "3a", 0, 0, 0.3114], ["Mg", "3a", 0, 0, 0.4046], ["Mg", "3a", 0, 0, 0.561], ["Mg", "3a", 0, 0, 0.8106], ["Mg", "3a", 0, 0, 0.9051], ["Al", "3a", 0, 0, 0.2496], ["Al", "3a", 0, 0, 0.5002], ["Al", "3a", 0, 0, 0.656], ["Al", "3a", 0, 0, 0.7504], ["Al", "9b", 0.1623, 0.8377, 0.1138], ["Al", "9b", 0.1621, 0.8379, 0.8639], ["Al", "9b", 0.1639, 0.8361, 0.3637], ["Al", "9b", 0.1642, 0.8358, 0.6142], ["O", "3a", 0, 0, 0.0953], ["O", "3a", 0, 0, 0.2165], ["O", "3a", 0, 0, 0.3453], ["O", "3a", 0, 0, 0.4669], ["O", "3a", 0, 0, 0.5961], ["O", "3a", 0, 0, 0.7176], ["O", "3a", 0, 0, 0.8454], ["O", "3a", 0, 0, 0.9637], ["O", "9b", 0.1463, 0.8537, 0.6774], ["O", "9b", 0.1604, 0.8396, 0.1782], ["O", "9b", 0.1597, 0.8403, 0.4282], ["O", "9b", 0.1634, 0.8366, 0.9281], ["O", "9b", 0.1793, 0.8207, 0.048], ["O", "9b", 0.1803, 0.8197, 0.5487], ["O", "9b", 0.1804, 0.8196, 0.7985], ["O", "9b", 0.1857, 0.8143, 0.3003]], "relaxed_in": "r²SCAN", "starting_structure": "a calculated one from the Materials Project"}, "ground_state": {"method": "r²SCAN", "program": "dft", "energy_above_hull_meV_per_atom": 31, "magnetic_order": "none"}, "notes_on_the_results": {"notes": ["Every transition is moved up by 0.99 eV, which makes the least direct gap 6.37 eV, as in HSE06. That is also its band gap.", "The transition across r²SCAN's least direct gap, at Γ, is weak: its Kane energy 2|p|²/m is 0.71 eV, as a mean over polarisations (1.1 across c and 0.00 along c). That is summed over the 2 transitions within about 0.03 eV of the lowest. The first transition at that point whose mean Kane energy is 1 eV or more lies 0.33 eV higher.", "Some polarisation reaches 1 per μm at 6.60 eV, and at 6.68 eV all of them do, a spread of 0.09 eV. By axis, it is first reached at 6.60 eV across c and 6.68 eV along c.", "Up to 13 eV, the mean ε₂, smoothed by 0.1 eV, has a peak of 3.2 at 12.0 eV.", "The remaining notes are on the crystal's structure and ground state.", "The crystal lies 31 meV per atom above another structure of this formula, a measured one (COD 9005807) in space group Fd-3m."]}, "run_times": {"this_property": ["HSE06 single point with band energies (56 atoms, 16 k-points, bands at 2 k-points): 2.6 min on 16 vCPUs (Intel Xeon).", "r²SCAN single point with independent-particle optics (56 atoms, 49 k-points, 291 bands, k·p interpolation between the k-points): 55 s on 16 vCPUs (Intel Xeon).", "r²SCAN single point with independent-particle optics (56 atoms, 49 k-points, 1 k-point for the optics, 89 empty bands): 27 s on 16 vCPUs (Intel Xeon).", "Together these used 63 vCPU-minutes."]}}